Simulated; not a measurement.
{"formula": "LaRu2Ga2C", "space_group": "P4/mmm", "property": "orbital make-up of the electronic states", "method": {"name": "r²SCAN, with Löwdin's projections of the states", "program": "our DFT code", "known_error": "In our tests on 61 crystals, our DFT code and VASP agreed within 0.05 eV on a centre and 1 point on a share nine times in ten, but another choice of orbitals often changes a share by 10 to 60% of itself, and typically moves a centre by 0.1 eV, or by 0.3 for an early metal's d and 0.7 for a metal's p."}, "notes": ["Our DFT code projects the states on free atoms' orbitals, made orthogonal by Löwdin's method, and our own script averages over energy, so counts and shares are approximate.", "A shell's centre is the mean energy of the middle 80% of its filled states, over all its element's atoms, and its marks are the means around their 10% and 90% points. Its count includes its share of the bonds, so a formally empty shell has one too.", "Energies are from the Fermi level, and states are counted down to −12 eV, or −17 for La 5d, Ga 4s, Ga 4p and C 2p. A shell may have gaps between its marks, so its centre is a mean and needn't be a level. Weight in a distant band can pull a mark far out, and the centre too.", "Densities of states are of both spins, and are converged to about 5%, except beside narrow peaks and in dips. Those at the Fermi level are averaged over about 0.1 eV, so beside a steep edge they take in its tail.", "The rest of the states lies in shells that aren't named, such as most elements' outer s, or in no orbital, as between the atoms. Most metals' empty p shells aren't projected on, so their neighbours' counts and shares take in part of that weight.", "The d shell of La is wide enough to take in part of the neighbours' states, so its weight in the filled states and at the Fermi level can be too high.", "The f shell of La is empty in the free atom, so its count is mixed in from other states, and its weight in the filled states and at the Fermi level depends much on the projection."], "structure": {"cell": {"a": 4.117, "c": 5.69}, "sites": [["La", "1a", 0, 0, 0], ["Ru", "2e", 0, 0.5, 0.5], ["Ga", "2h", 0.5, 0.5, 0.2267], ["C", "1b", 0, 0, 0.5]], "relaxed_in": "r²SCAN", "starting_structure": "a calculated one, made by putting other elements into a structure from the Materials Project or the Crystallography Open Database and relaxing it with the learned potential PET-OMat"}, "values": {"filled_shells": {"La 5d": {"electrons_per_atom": 2.2, "centre_eV": -3.1, "lower_mark_eV": -8.1, "upper_mark_eV": -0.3}, "La 4f": {"electrons_per_atom": 0.2, "centre_eV": -1.97, "lower_mark_eV": -5.4, "upper_mark_eV": -0.3}, "Ru 4d": {"electrons_per_atom": 7.1, "centre_eV": -3.17, "lower_mark_eV": -6.1, "upper_mark_eV": -1.2}, "Ga 4s": {"electrons_per_atom": 1.1, "centre_eV": -7.31, "lower_mark_eV": -8.7, "upper_mark_eV": -3.8}, "Ga 4p": {"electrons_per_atom": 2.0, "centre_eV": -3.27, "lower_mark_eV": -6.9, "upper_mark_eV": -1.0}, "C 2p": {"electrons_per_atom": 3.0, "centre_eV": -5.01, "lower_mark_eV": -6.9, "upper_mark_eV": -2.5}}, "states_at_the_fermi_level_per_eV_per_atom": 0.63, "mean_states_per_eV_per_atom_in_ranges_from_the_fermi_level": {"−1.5 to 0 eV": 0.43, "−0.3 to 0 eV": 0.42, "0 to 0.3 eV": 0.53, "0 to 1.5 eV": 0.71}, "shares_at_the_fermi_level_percent": {"Ru 4d": 35, "La 5d": 31, "Ga 4p": 18, "C 2p": 7, "La 4f": 3, "Ga 4s": 2, "the rest": 4}, "states_at_the_fermi_level_per_eV_per_atom_of_its_element": {"La 5d": 1.16, "La 4f": 0.1, "Ru 4d": 0.66, "Ga 4s": 0.044, "Ga 4p": 0.34, "C 2p": 0.26}}, "ground_state": {"method": "r²SCAN", "program": "our DFT code", "energy_above_hull_meV_per_atom": 0, "magnetic_order": "none"}, "notes_on_the_results": {"notes": ["Within 1.5 eV of the Fermi level the density of states, per eV and atom and averaged over about 0.1 eV, is highest (1.20) at +1.05 eV. It stays above half of that from +0.48 to +1.23 eV. Within 1.5 eV of the Fermi level it is lowest (0.17) at −0.40 eV."]}, "run_times": {"this_property": ["Our DFT code, r²SCAN single point with density of states (6 atoms, 486 k-points, 3,072-point k-mesh for the density of states): 31 s on 4 vCPUs (AMD EPYC)."]}}